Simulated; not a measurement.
{"formula": "BaSc2F8", "space_group": "C2/m", "property": "shifts of the vibrations at Γ with pressure", "method": {"name": "harmonic modes at Γ, from force constants by perturbation theory in r²SCAN, in cells with 2% less and more volume, with the shape and atoms relaxed", "program": "The DFT code, with our own scripts for the modes and their slopes", "known_error": "In our tests on 14 insulators without moments, half of 62 measured slopes, all under 10 cm⁻¹ per GPa, were met within 0.4, and nine in ten within 1.1."}, "notes": ["A Grüneisen parameter is −d ln ν/d ln V, and a slope is that times the frequency over the bulk modulus, both at zero pressure and 0 K.", "In our tests, two codes' Grüneisen parameters differed by up to 0.15 for lines above 170 cm⁻¹, and mostly by up to 0.4 for those from 90 to 150, and none under 90 was compared. For a line near 90 cm⁻¹ that pressure softens fast, they were −5.9 and −4.4.", "Polar modes are taken at their transverse frequencies.", "The cell's angles change too, so the axes' changes needn't add up to the volume's.", "The remaining notes are on the crystal's structure and ground state.", "The gap of a halide in r²SCAN is typically 25 to 35% too narrow, by our tests."], "structure": {"cell": {"a": 6.61, "b": 10.093, "c": 4.097, "beta": 98.14}, "sites": [["Ba", "2a", 0, 0, 0], ["Sc", "4h", 0, 0.3265, 0.5], ["F", "4g", 0, 0.2697, 0], ["F", "4i", 0.4043, 0, 0.2348], ["F", "8j", 0.1893, 0.1429, 0.5566]], "relaxed_in": "r²SCAN", "starting_structure": "a calculated one from the Alexandria database"}, "values": {"highest_mode_slope_cm-1_per_GPa": 4.6, "highest_mode_gruneisen_parameter": 1.02, "least_gruneisen_parameter_of_modes_from_50_cm-1": 0.76, "modes": [{"frequency_cm-1": 110, "symmetry": "Bg", "allowed_in": "Raman", "gruneisen_parameter": 2.1, "slope_cm-1_per_GPa": 2.1, "kinetic_energy_and_motion": "F 98%"}, {"frequency_cm-1": 111, "symmetry": "Bu", "allowed_in": "infrared", "gruneisen_parameter": 2.6, "slope_cm-1_per_GPa": 2.6, "kinetic_energy_and_motion": "Ba 61%, F 24%, Sc 15%"}, {"frequency_cm-1": 129, "symmetry": "Bu", "allowed_in": "infrared", "gruneisen_parameter": 2.0, "slope_cm-1_per_GPa": 2.4, "kinetic_energy_and_motion": "Ba 53%, F 44%"}, {"frequency_cm-1": 150, "symmetry": "Au", "allowed_in": "infrared", "gruneisen_parameter": 3.0, "slope_cm-1_per_GPa": 4.2, "kinetic_energy_and_motion": "Ba 62%, F 33%"}, {"frequency_cm-1": 168, "symmetry": "Bg", "allowed_in": "Raman", "gruneisen_parameter": 1.1, "slope_cm-1_per_GPa": 1.8, "kinetic_energy_and_motion": "Sc 83%, F 17%"}, {"frequency_cm-1": 173, "symmetry": "Bu", "allowed_in": "infrared", "gruneisen_parameter": 2.47, "slope_cm-1_per_GPa": 4.0, "kinetic_energy_and_motion": "F 66%, Sc 24%"}, {"frequency_cm-1": 191, "symmetry": "Bu", "allowed_in": "infrared", "gruneisen_parameter": 2.74, "slope_cm-1_per_GPa": 4.8, "kinetic_energy_and_motion": "F 93%"}, {"frequency_cm-1": 197, "symmetry": "Bg", "allowed_in": "Raman", "gruneisen_parameter": 3.27, "slope_cm-1_per_GPa": 6.0, "kinetic_energy_and_motion": "F 93%; stretches Sc–F"}, {"frequency_cm-1": 201, "symmetry": "Ag", "allowed_in": "Raman", "gruneisen_parameter": 2.21, "slope_cm-1_per_GPa": 4.1, "kinetic_energy_and_motion": "F 99%"}, {"frequency_cm-1": 215, "symmetry": "Au", "allowed_in": "infrared", "gruneisen_parameter": 1.8, "slope_cm-1_per_GPa": 3.6, "kinetic_energy_and_motion": "F 100%"}, {"frequency_cm-1": 240, "symmetry": "Bg", "allowed_in": "Raman", "gruneisen_parameter": 1.64, "slope_cm-1_per_GPa": 3.6, "kinetic_energy_and_motion": "F 83%, Sc 17%"}, {"frequency_cm-1": 242, "symmetry": "Bu", "allowed_in": "infrared", "gruneisen_parameter": 1.8, "slope_cm-1_per_GPa": 4.0, "kinetic_energy_and_motion": "F 90%"}, {"frequency_cm-1": 253, "symmetry": "Ag", "allowed_in": "Raman", "gruneisen_parameter": 1.82, "slope_cm-1_per_GPa": 4.3, "kinetic_energy_and_motion": "F 93%"}, {"frequency_cm-1": 270, "symmetry": "Au", "allowed_in": "infrared", "gruneisen_parameter": 2.15, "slope_cm-1_per_GPa": 5.4, "kinetic_energy_and_motion": "F 50%, Sc 48%; stretches Sc–F"}, {"frequency_cm-1": 290, "symmetry": "Au", "allowed_in": "infrared", "gruneisen_parameter": 1.77, "slope_cm-1_per_GPa": 4.8, "kinetic_energy_and_motion": "F 83%, Sc 17%"}, {"frequency_cm-1": 291, "symmetry": "Ag", "allowed_in": "Raman", "gruneisen_parameter": 2.24, "slope_cm-1_per_GPa": 6.0, "kinetic_energy_and_motion": "Sc 56%, F 44%; stretches Sc–F"}, {"frequency_cm-1": 298, "symmetry": "Bu", "allowed_in": "infrared", "gruneisen_parameter": 1.73, "slope_cm-1_per_GPa": 4.8, "kinetic_energy_and_motion": "F 56%, Sc 44%; stretches Sc–F"}, {"frequency_cm-1": 312, "symmetry": "Bu", "allowed_in": "infrared", "gruneisen_parameter": 1.48, "slope_cm-1_per_GPa": 4.3, "kinetic_energy_and_motion": "F 53%, Sc 46%; stretches Sc–F"}, {"frequency_cm-1": 338, "symmetry": "Bg", "allowed_in": "Raman", "gruneisen_parameter": 1.37, "slope_cm-1_per_GPa": 4.3, "kinetic_energy_and_motion": "F 92%; stretches Sc–F"}, {"frequency_cm-1": 342, "symmetry": "Bg", "allowed_in": "Raman", "gruneisen_parameter": 2.55, "slope_cm-1_per_GPa": 8.1, "kinetic_energy_and_motion": "F 78%, Sc 22%; stretches Sc–F"}, {"frequency_cm-1": 344, "symmetry": "Bu", "allowed_in": "infrared", "gruneisen_parameter": 1.48, "slope_cm-1_per_GPa": 4.7, "kinetic_energy_and_motion": "F 95%; stretches Sc–F"}, {"frequency_cm-1": 352, "symmetry": "Ag", "allowed_in": "Raman", "gruneisen_parameter": 1.19, "slope_cm-1_per_GPa": 3.9, "kinetic_energy_and_motion": "F 87%"}, {"frequency_cm-1": 359, "symmetry": "Bg", "allowed_in": "Raman", "gruneisen_parameter": 1.08, "slope_cm-1_per_GPa": 3.6, "kinetic_energy_and_motion": "Sc 58%, F 42%; stretches Sc–F"}, {"frequency_cm-1": 365, "symmetry": "Au", "allowed_in": "infrared", "gruneisen_parameter": 1.19, "slope_cm-1_per_GPa": 4.0, "kinetic_energy_and_motion": "F 98%"}, {"frequency_cm-1": 371, "symmetry": "Bu", "allowed_in": "infrared", "gruneisen_parameter": 2.1, "slope_cm-1_per_GPa": 7.2, "kinetic_energy_and_motion": "F 98%; stretches Sc–F"}, {"frequency_cm-1": 389, "symmetry": "Ag", "allowed_in": "Raman", "gruneisen_parameter": 0.76, "slope_cm-1_per_GPa": 2.8, "kinetic_energy_and_motion": "F 85%, Sc 15%"}, {"frequency_cm-1": 406, "symmetry": "Bg", "allowed_in": "Raman", "gruneisen_parameter": 1.15, "slope_cm-1_per_GPa": 4.3, "kinetic_energy_and_motion": "F 97%; stretches Sc–F"}, {"frequency_cm-1": 466, "symmetry": "Ag", "allowed_in": "Raman", "gruneisen_parameter": 0.8, "slope_cm-1_per_GPa": 3.5, "kinetic_energy_and_motion": "F 93%"}, {"frequency_cm-1": 480, "symmetry": "Ag", "allowed_in": "Raman", "gruneisen_parameter": 0.92, "slope_cm-1_per_GPa": 4.1, "kinetic_energy_and_motion": "F 99%"}, {"frequency_cm-1": 486, "symmetry": "Au", "allowed_in": "infrared", "gruneisen_parameter": 1.02, "slope_cm-1_per_GPa": 4.6, "kinetic_energy_and_motion": "F 96%; stretches Sc–F"}], "bulk_modulus_GPa": 108, "percent_change_of_axes_for_1_percent_of_volume": {"a": 0.28, "b": 0.36, "c": 0.33}}, "ground_state": {"method": "r²SCAN", "program": "dft", "energy_above_hull_meV_per_atom": 16, "magnetic_order": "none"}, "notes_on_the_results": {"notes": ["A separate calculation of its harmonic spectrum, by frozen waves, found no imaginary mode at its own wavevectors."]}, "run_times": {"this_property": ["r²SCAN relaxation in a fixed cell, 7 runs (11 atoms, 288 k-points): from 12 s (2 steps) to 15 s (4 steps) on 16 vCPUs (AMD EPYC), summing to 88 s.", "r²SCAN DFPT Γ-point phonons with their ground state, 3 runs (11 atoms, 80 k-points): 8 to 17 s each on 16 vCPUs, summing to 34 s.", "Together these used 33 vCPU-minutes."]}}